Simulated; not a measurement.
{"formula": "Co7NiSi16", "space_group": "Fm-3m", "property": "core-level shift in X-ray photoemission", "of": {"line": "Si 2p", "reference": "silicon, in space group 227"}, "method": {"name": "r²SCAN without spin–orbit coupling, with a core electron lifted to the Fermi level on one atom in a supercell of 96 atoms, and the valence electrons relaxed (ΔSCF). Our own script subtracts the reference crystal's result", "program": "VASP 6.6.1, with our DFT code and pydefect 0.10.1 for a charged supercell's images", "known_error": "In our tests on 43 lines of metals it missed the measured shifts by 0.3 eV on average, and Pd's and Pt's in intermetallics were about 0.6 too high."}, "notes": ["The reference is counted from its valence band's top, so the shift is higher than it would be from its Fermi level, by up to its gap. The reference's hole is corrected for its periodic images, and that is subtracted with it.", "The sites of Si are numbered as the structure lists them, and a value without a site is the mean over its atoms.", "A positive shift is a higher binding energy than the reference's. The initial-state part is from the level's depth in the ground state, and the screening part is positive where the hole is screened less well than in the reference. Satellites, vibrations and surfaces are left out.", "The level's depth is from the crystal's own cell, and the screening part from two runs of the supercell with the same settings, with the hole and without. There the hole's atom is a species of its own, and the others may have softer PAW files.", "The reference was calculated at its measured structure."], "values": {"binding_energy_from_the_fermi_level_eV": 99.24, "binding_energy_shift_eV": 0.45, "initial_state_part_eV": 0.69, "screening_part_eV": -0.24, "binding_energy_from_the_fermi_level_by_site_eV": {"Si1": 99.21, "Si2": 99.27}, "binding_energy_shift_by_site_eV": {"Si1": 0.42, "Si2": 0.48}, "initial_state_part_by_site_eV": {"Si1": 0.65, "Si2": 0.72}, "screening_part_by_site_eV": {"Si1": -0.23, "Si2": -0.24}, "counted_from": "the Fermi level", "reference_counted_from": "the valence band's top"}, "structure": {"cell": {"a": 10.639}, "sites": [["Co", "4a", 0, 0, 0], ["Co", "24d", 0, 0.25, 0.25], ["Ni", "4b", 0.5, 0.5, 0.5], ["Si", "32f", 0.1248, 0.1248, 0.1248], ["Si", "32f", 0.3737, 0.3737, 0.3737]], "relaxed_in": "r²SCAN", "starting_structure": "an ordered model of a disordered alloy, made by putting other elements into a structure from the Materials Project or the Crystallography Open Database and relaxing it with the learned potential PET-OMat"}, "ground_state": {"method": "r²SCAN", "program": "our DFT code", "energy_above_hull_meV_per_atom": 0, "magnetic_order": "none"}, "run_times": {"this_property": ["Our DFT code, r²SCAN DFPT permittivity and Born charges with their ground state (2 atoms, 9×9×9 k-mesh, further k-points of its own for the field's response): 3 s on 4 vCPUs (AMD EPYC).", "pydefect, image-charge correction: 2 s on 4 vCPUs (AMD EPYC).", "Its runs, timed or not, include those on its reference."]}}